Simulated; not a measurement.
{"series": "recombinative desorption, as the cover of the other sites changes (reaction: CH₃* + H* → CH₄(g); crystal: Ge; face: (001)-2×1; at the two atoms of one dimer (Ge–CH₃ and Ge–H))", "what_changes": "the cover of the other sites", "about": "These values are gathered from the members' own records, and the series may have further members that aren't given here. A pair of members is compared in the methods that have both. The methods disagree on it if two put it in opposite orders, each by more than any stated margin, and it's otherwise too close to tell if one is within that margin. Signs are counted likewise. A percentage is null where the mean size is within the margin. Agreement between methods doesn't show that they're right.", "quantities": [{"quantity": "the barrier from the lowest earlier minimum on the surface to the saddle, in eV", "methods_and_checks": [{"for": ["Cl", "H"], "about": "Plane-wave PAW DFT on slabs in the DFT code, with no zero-point terms. A learned potential proposed the structures, r²SCAN+rVV10 converged them, and any other method is a single point on those. This sort of step missed our check against measurements. Against 6 measured barriers to the desorption of H₂ from Si, Ge and diamond, and of HCl and HBr from Ge, with zero-point terms added and the lowest of our mechanisms for each, r²SCAN+rVV10 was off by 0.33 eV on average (15% of their mean size), and too high in 4. On the same structures the error was 0.34 eV (15%) in HSE06-D3(BJ), 0.43 eV (19%) in rev-vdW-DF2, 0.49 eV (21%) in RPBE. Of 8 differences over 0.3 eV between those cases, r²SCAN+rVV10 had the right sign in 8, and was off by 0.63 eV (39%) on average. Most of the references rest on desorption peaks with an assumed prefactor, and are uncertain by about 15%. The largest misses, on diamond, are each for one mechanism. RPBE has no dispersion term, so can put a state that dispersion binds, as it does a large adsorbed molecule, far too high. The methods' agreement is therefore also counted without it. A value “on a cluster” is a hybrid's on the slab, corrected to the named method on a cluster that is cut from it, and so isn't independent of that hybrid's."}, {"for": ["none"], "about": "Plane-wave PAW DFT on slabs in the DFT code, with no zero-point terms. A learned potential proposed the structures, r²SCAN+rVV10 converged them, and any other method is a single point on those. This sort of step missed our check against measurements. Against 6 measured barriers to the desorption of H₂ from Si, Ge and diamond, and of HCl and HBr from Ge, with zero-point terms added and the lowest of our mechanisms for each, r²SCAN+rVV10 was off by 0.33 eV on average (15% of their mean size), and too high in 4. On the same structures the error was 0.34 eV (15%) in HSE06-D3(BJ), 0.43 eV (19%) in rev-vdW-DF2, 0.49 eV (21%) in RPBE. Of 8 differences over 0.3 eV between those cases, r²SCAN+rVV10 had the right sign in 8, and was off by 0.63 eV (39%) on average. Most of the references rest on desorption peaks with an assumed prefactor, and are uncertain by about 15%. The largest misses, on diamond, are each for one mechanism. RPBE has no dispersion term, so can put a state that dispersion binds, as it does a large adsorbed molecule, far too high. The methods' agreement is therefore also counted without it."}], "members": [{"member": "Cl", "r²SCAN+rVV10": 2.36, "HSE06-D3(BJ)": 2.41, "rev-vdW-DF2": 2.09, "RPBE": 2.14, "ωB97M-V on a cluster": 2.7}, {"member": "H", "r²SCAN+rVV10": 2.4, "HSE06-D3(BJ)": 2.45, "rev-vdW-DF2": 2.14, "RPBE": 2.2, "ωB97M-V on a cluster": 2.74}, {"member": "none", "note": "Only a later part of the step has a saddle."}], "agreement": {"margin": 0.03, "all methods but RPBE and ωB97M-V on a cluster": {"on_each_member's_sign": {"agree": 2, "disagree": 0}, "on_each_pair's_order": {"agree": 1, "disagree": 0}}, "all methods": {"on_each_member's_sign": {"agree": 2, "disagree": 0}, "on_each_pair's_order": {"agree": 1, "disagree": 0}}, "HSE06-D3(BJ) against r²SCAN+rVV10": {"on_each_member's_sign": {"agree": 2, "disagree": 0}, "on_each_pair's_order": {"agree": 1, "disagree": 0}, "mean_difference": 0.05, "mean_absolute_difference_as_percent_of_the_mean_size": 2.1, "mean_absolute_difference_in_changes_between_members_as_percent_of_their_mean_size": 0.0}, "rev-vdW-DF2 against r²SCAN+rVV10": {"on_each_member's_sign": {"agree": 2, "disagree": 0}, "on_each_pair's_order": {"agree": 1, "disagree": 0}, "mean_difference": -0.265, "mean_absolute_difference_as_percent_of_the_mean_size": 11.1, "mean_absolute_difference_in_changes_between_members_as_percent_of_their_mean_size": 25.0}, "RPBE against r²SCAN+rVV10": {"on_each_member's_sign": {"agree": 2, "disagree": 0}, "on_each_pair's_order": {"agree": 1, "disagree": 0}, "mean_difference": -0.21, "mean_absolute_difference_as_percent_of_the_mean_size": 8.8, "mean_absolute_difference_in_changes_between_members_as_percent_of_their_mean_size": 50.0}, "ωB97M-V on a cluster against r²SCAN+rVV10": {"on_each_member's_sign": {"agree": 2, "disagree": 0}, "on_each_pair's_order": {"agree": 1, "disagree": 0}, "mean_difference": 0.34, "mean_absolute_difference_as_percent_of_the_mean_size": 14.3, "mean_absolute_difference_in_changes_between_members_as_percent_of_their_mean_size": 0.0}}}, {"quantity": "the largest rise on the whole way from the reactants to the products, any desorption included, in eV", "methods_and_checks": [{"for": ["Cl", "H"], "about": "Plane-wave PAW DFT on slabs in the DFT code, with no zero-point terms. A learned potential proposed the structures, r²SCAN+rVV10 converged them, and any other method is a single point on those. This sort of step missed our check against measurements. Against 6 measured barriers to the desorption of H₂ from Si, Ge and diamond, and of HCl and HBr from Ge, with zero-point terms added and the lowest of our mechanisms for each, r²SCAN+rVV10 was off by 0.33 eV on average (15% of their mean size), and too high in 4. On the same structures the error was 0.34 eV (15%) in HSE06-D3(BJ), 0.43 eV (19%) in rev-vdW-DF2, 0.49 eV (21%) in RPBE. Of 8 differences over 0.3 eV between those cases, r²SCAN+rVV10 had the right sign in 8, and was off by 0.63 eV (39%) on average. Most of the references rest on desorption peaks with an assumed prefactor, and are uncertain by about 15%. The largest misses, on diamond, are each for one mechanism. RPBE has no dispersion term, so can put a state that dispersion binds, as it does a large adsorbed molecule, far too high. The methods' agreement is therefore also counted without it. A value “on a cluster” is a hybrid's on the slab, corrected to the named method on a cluster that is cut from it, and so isn't independent of that hybrid's."}, {"for": ["none"], "about": "Plane-wave PAW DFT on slabs in the DFT code, with no zero-point terms. A learned potential proposed the structures, r²SCAN+rVV10 converged them, and any other method is a single point on those. This sort of step missed our check against measurements. Against 6 measured barriers to the desorption of H₂ from Si, Ge and diamond, and of HCl and HBr from Ge, with zero-point terms added and the lowest of our mechanisms for each, r²SCAN+rVV10 was off by 0.33 eV on average (15% of their mean size), and too high in 4. On the same structures the error was 0.34 eV (15%) in HSE06-D3(BJ), 0.43 eV (19%) in rev-vdW-DF2, 0.49 eV (21%) in RPBE. Of 8 differences over 0.3 eV between those cases, r²SCAN+rVV10 had the right sign in 8, and was off by 0.63 eV (39%) on average. Most of the references rest on desorption peaks with an assumed prefactor, and are uncertain by about 15%. The largest misses, on diamond, are each for one mechanism. RPBE has no dispersion term, so can put a state that dispersion binds, as it does a large adsorbed molecule, far too high. The methods' agreement is therefore also counted without it."}], "members": [{"member": "Cl", "r²SCAN+rVV10": 2.36, "HSE06-D3(BJ)": 2.41, "rev-vdW-DF2": 2.09, "RPBE": 2.14, "ωB97M-V on a cluster": 2.7}, {"member": "H", "r²SCAN+rVV10": 2.4, "HSE06-D3(BJ)": 2.45, "rev-vdW-DF2": 2.14, "RPBE": 2.2, "ωB97M-V on a cluster": 2.74}, {"member": "none", "note": "Only a later part of the step has a saddle."}], "agreement": {"margin": 0.03, "all methods but RPBE and ωB97M-V on a cluster": {"on_each_member's_sign": {"agree": 2, "disagree": 0}, "on_each_pair's_order": {"agree": 1, "disagree": 0}}, "all methods": {"on_each_member's_sign": {"agree": 2, "disagree": 0}, "on_each_pair's_order": {"agree": 1, "disagree": 0}}, "HSE06-D3(BJ) against r²SCAN+rVV10": {"on_each_member's_sign": {"agree": 2, "disagree": 0}, "on_each_pair's_order": {"agree": 1, "disagree": 0}, "mean_difference": 0.05, "mean_absolute_difference_as_percent_of_the_mean_size": 2.1, "mean_absolute_difference_in_changes_between_members_as_percent_of_their_mean_size": 0.0}, "rev-vdW-DF2 against r²SCAN+rVV10": {"on_each_member's_sign": {"agree": 2, "disagree": 0}, "on_each_pair's_order": {"agree": 1, "disagree": 0}, "mean_difference": -0.265, "mean_absolute_difference_as_percent_of_the_mean_size": 11.1, "mean_absolute_difference_in_changes_between_members_as_percent_of_their_mean_size": 25.0}, "RPBE against r²SCAN+rVV10": {"on_each_member's_sign": {"agree": 2, "disagree": 0}, "on_each_pair's_order": {"agree": 1, "disagree": 0}, "mean_difference": -0.21, "mean_absolute_difference_as_percent_of_the_mean_size": 8.8, "mean_absolute_difference_in_changes_between_members_as_percent_of_their_mean_size": 50.0}, "ωB97M-V on a cluster against r²SCAN+rVV10": {"on_each_member's_sign": {"agree": 2, "disagree": 0}, "on_each_pair's_order": {"agree": 1, "disagree": 0}, "mean_difference": 0.34, "mean_absolute_difference_as_percent_of_the_mean_size": 14.3, "mean_absolute_difference_in_changes_between_members_as_percent_of_their_mean_size": 0.0}}}, {"quantity": "the reaction energy, in eV", "methods_and_checks": [{"for": ["Cl", "H"], "about": "Plane-wave PAW DFT on slabs in the DFT code, with no zero-point terms. A learned potential proposed the structures, r²SCAN+rVV10 converged them, and any other method is a single point on those. This sort of step missed our check against measurements. Against 6 measured barriers to the desorption of H₂ from Si, Ge and diamond, and of HCl and HBr from Ge, with zero-point terms added and the lowest of our mechanisms for each, r²SCAN+rVV10 was off by 0.33 eV on average (15% of their mean size), and too high in 4. On the same structures the error was 0.34 eV (15%) in HSE06-D3(BJ), 0.43 eV (19%) in rev-vdW-DF2, 0.49 eV (21%) in RPBE. Of 8 differences over 0.3 eV between those cases, r²SCAN+rVV10 had the right sign in 8, and was off by 0.63 eV (39%) on average. Most of the references rest on desorption peaks with an assumed prefactor, and are uncertain by about 15%. The largest misses, on diamond, are each for one mechanism. RPBE has no dispersion term, so can put a state that dispersion binds, as it does a large adsorbed molecule, far too high. The methods' agreement is therefore also counted without it. A value “on a cluster” is a hybrid's on the slab, corrected to the named method on a cluster that is cut from it, and so isn't independent of that hybrid's."}, {"for": ["none"], "about": "Plane-wave PAW DFT on slabs in the DFT code, with no zero-point terms. A learned potential proposed the structures, r²SCAN+rVV10 converged them, and any other method is a single point on those. This sort of step missed our check against measurements. Against 6 measured barriers to the desorption of H₂ from Si, Ge and diamond, and of HCl and HBr from Ge, with zero-point terms added and the lowest of our mechanisms for each, r²SCAN+rVV10 was off by 0.33 eV on average (15% of their mean size), and too high in 4. On the same structures the error was 0.34 eV (15%) in HSE06-D3(BJ), 0.43 eV (19%) in rev-vdW-DF2, 0.49 eV (21%) in RPBE. Of 8 differences over 0.3 eV between those cases, r²SCAN+rVV10 had the right sign in 8, and was off by 0.63 eV (39%) on average. Most of the references rest on desorption peaks with an assumed prefactor, and are uncertain by about 15%. The largest misses, on diamond, are each for one mechanism. RPBE has no dispersion term, so can put a state that dispersion binds, as it does a large adsorbed molecule, far too high. The methods' agreement is therefore also counted without it."}], "members": [{"member": "Cl", "r²SCAN+rVV10": 1.16, "HSE06-D3(BJ)": 1.14, "rev-vdW-DF2": 0.74, "RPBE": 0.38, "ωB97M-V on a cluster": 1.23}, {"member": "H", "r²SCAN+rVV10": 1.05, "HSE06-D3(BJ)": 1.05, "rev-vdW-DF2": 0.67, "RPBE": 0.37, "ωB97M-V on a cluster": 1.15}, {"member": "none", "note": "Its own record lists a doubt.", "r²SCAN+rVV10": 0.89, "HSE06-D3(BJ)": 0.85, "rev-vdW-DF2": 0.51, "RPBE": 0.2}], "agreement": {"margin": 0.03, "all methods but RPBE and ωB97M-V on a cluster": {"on_each_member's_sign": {"agree": 3, "disagree": 0}, "on_each_pair's_order": {"agree": 3, "disagree": 0}}, "all methods": {"on_each_member's_sign": {"agree": 3, "disagree": 0}, "on_each_pair's_order": {"agree": 2, "disagree": 0, "too_close_to_tell": 1}}, "HSE06-D3(BJ) against r²SCAN+rVV10": {"on_each_member's_sign": {"agree": 3, "disagree": 0}, "on_each_pair's_order": {"agree": 3, "disagree": 0}, "mean_difference": -0.02, "mean_absolute_difference_as_percent_of_the_mean_size": 1.9, "mean_absolute_difference_in_changes_between_members_as_percent_of_their_mean_size": 14.8}, "rev-vdW-DF2 against r²SCAN+rVV10": {"on_each_member's_sign": {"agree": 3, "disagree": 0}, "on_each_pair's_order": {"agree": 3, "disagree": 0}, "mean_difference": -0.393, "mean_absolute_difference_as_percent_of_the_mean_size": 38.1, "mean_absolute_difference_in_changes_between_members_as_percent_of_their_mean_size": 14.8}, "RPBE against r²SCAN+rVV10": {"on_each_member's_sign": {"agree": 3, "disagree": 0}, "on_each_pair's_order": {"agree": 2, "disagree": 0, "too_close_to_tell": 1}, "mean_difference": -0.717, "mean_absolute_difference_as_percent_of_the_mean_size": 69.4, "mean_absolute_difference_in_changes_between_members_as_percent_of_their_mean_size": 37.0}, "ωB97M-V on a cluster against r²SCAN+rVV10": {"on_each_member's_sign": {"agree": 2, "disagree": 0}, "on_each_pair's_order": {"agree": 1, "disagree": 0}, "mean_difference": 0.085, "mean_absolute_difference_as_percent_of_the_mean_size": 7.7, "mean_absolute_difference_in_changes_between_members_as_percent_of_their_mean_size": 27.3}}}]}